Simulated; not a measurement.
{"formula": "SrPtZn6", "space_group": "P4/mmm", "property": "optical response and colour of a metal", "method": {"name": "r²SCAN", "program": "dft", "known_error": "In our tests on 21 metals, its reflectance near 633 nm missed the measured one by 4 percentage points in the median, but by 19 to 28 in copper, TiN and AuAl₂, and in an earlier test by 38 in VN."}, "notes": ["The spectrum is that of independent particles, without local fields or spin–orbit coupling. The free electrons' damping isn't calculated, but taken as 0.1 eV. The transitions between bands are smeared by 0.1 eV, and their lifetimes, which would smooth peaks and dips, are left out.", "A reflectance is a flat surface's at normal incidence, and the colour is that of its mirror reflection in daylight. They and ε are means over polarisations. The film is free-standing and has that mean ε, and the sunlight is AM1.5G. The sphere is far smaller than the wavelength, and a value for a range is a mean over photon energy. The dip is the lowest clear local minimum from 390 to 750 nm, and its place is only rough.", "The lowest plasmon is taken as the first energy at which ε₁ rises through zero with an ε₂ under 2, or under 5 if that zero is sharp. The strongest peak of energy loss can lie far higher. Over 8 eV ε₁ often grazes zero, so the plasmon can be many eV wide, and another zero could have counted. Its energy hasn't been tested against measurement."], "values": {"unscreened_plasma_energy_of_free_electrons_eV": 5.73, "least_unscreened_plasma_energy_over_polarisations_eV": 5.04, "polarisation_of_plasmon_and_onset": "across c", "lowest_plasmon_eV": 11.4, "interband_onset_eV": null, "reflectance_percent": {"450 nm": 62, "550 nm": 76, "633 nm": 78, "650 nm": 78}, "permittivity_at_633_nm": {"ε1": -19, "ε2": 14}, "dip_in_reflectance": {"wavelength_nm": 450, "reflectance_percent": 62}, "interband_ε2": {"0.5 eV": 86, "0.75 eV": 48, "1 eV": 44, "1.25 eV": 34, "1.5 eV": 27, "2 eV": 13, "3 eV": 7.7, "5 eV": 4.0}, "plasmonic_quality_−ε1/ε2_at_633_nm": 1.3, "colour_CIELAB": {"L*": 89, "a*": 0, "b*": 10, "C*": 10}, "sunlight_absorbed_by_an_opaque_piece_percent": 25, "daylight_through_a_10_nm_film_percent": 31, "width_of_hyperbolic_range_eV": 0.0, "absorption_of_a_small_sphere_in_water_um2_per_um3": {"400 to 700 nm": 19, "700 to 1350 nm": 3.1}, "mean_interband_ε2_from_800_to_2500_nm": 43}, "structure": {"cell": {"a": 4.353, "c": 7.976}, "sites": [["Sr", "1a", 0, 0, 0], ["Pt", "1b", 0, 0, 0.5], ["Zn", "2h", 0.5, 0.5, 0.1578], ["Zn", "4i", 0, 0.5, 0.3308]], "relaxed_in": "r²SCAN", "starting_structure": "a calculated one from the Alexandria database"}, "ground_state": {"method": "r²SCAN", "program": "dft", "energy_above_hull_meV_per_atom": 117, "magnetic_order": "none"}, "notes_on_the_results": {"notes": ["The free electrons' plasma energy is 5.73 eV (6.0 across c and 5.0 along c). The plasmon is given for light polarised across c, where the crystal conducts best. With the transitions between bands, the lowest plasmon lies at 11.40 eV, where that polarisation's ε₁ rises through zero and ε₂, with the free electrons' part, is 0.89. By axis, the lowest plasmons are: none under 8 eV across c and 6.88 eV along c.", "For light polarised across c, the ε₂ of the transitions between bands is already over 1 at 0.3 eV, the lowest energy that is looked at, so no onset is given. A clear window, in which it stays under 1 just above the plasmon, is looked for only where the plasmon lies under 5 eV.", "At 633 nm, depending on the polarisation, it reflects 77% across c and 81% along c, a contrast of 4 points.", "Between 0.5 and 5 eV, a small sphere of it in water absorbs with its most prominent peak at 3.96 eV, where its cross-section for each volume is 94 μm² per μm³ and ε is −2.9 + 3.1i. By 5 eV that cross-section has risen further, to 133. The sphere's plasmon needs ε₁ near −3.5 and a small ε₂.", "From 6.89 eV to 7.27 eV, ε₁ is negative for one polarisation and positive for another. But to count as hyperbolic it has to be larger in size than ε₂ in both, and no such range is 0.05 eV wide. Within that stretch it comes nearest at 7.08 eV, where ε is −0.41 + 2.6i across c and 0.35 + 2.5i along c."]}, "run_times": {"this_property": ["r²SCAN single point with independent-particle optics (8 atoms, 384 k-points, 192-point k-mesh for the optics, 109 bands, k·p interpolation between the k-points): 92 s on 4 vCPUs (Intel Xeon)."]}}